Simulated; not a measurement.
{"formula": "Y3ZnGa2", "space_group": "P-3m1", "property": "plasma frequency and Fermi velocity", "method": {"name": "r²SCAN", "program": "The DFT code and BoltzTraP2 26.3.1", "known_error": "In our tests on 28 metals, its plasma frequencies missed the measured ones by 13% in the median and were mostly too high, most of all in the magnets Fe and FeSn, at 1.7 and 2.6 times the measured."}, "notes": ["BoltzTraP2 interpolated the bands from 619 irreducible k-points. The sums over the Fermi surface are at 300 K, without spin–orbit coupling. The plasma frequency is Drude's, unscreened. All electrons are taken to have one mean free path λ, which isn't calculated. Correlations that make electrons heavier are left out."], "values": {"plasma_frequency_eV": 3.09, "rms_fermi_velocity_1e5_m_per_s": 4.0, "resistivity_times_mean_free_path_1e-16_ohm_m2": 23.4, "lowest_plasma_frequency_eV": 3.01, "highest_plasma_frequency_eV": 3.24, "resistivity_times_mean_free_path_along_best_axis_1e-16_ohm_m2": 21.5, "resistivity_times_mean_free_path_along_worst_axis_1e-16_ohm_m2": 24.4}, "structure": {"cell": {"a": 5.037, "c": 12.349}, "sites": [["Y", "2c", 0, 0, 0.25], ["Y", "2d", "1/3", "2/3", 0.0822], ["Y", "2d", "1/3", "2/3", 0.5824], ["Zn", "2d", "1/3", "2/3", 0.8322], ["Ga", "1a", 0, 0, 0], ["Ga", "1b", 0, 0, 0.5], ["Ga", "2d", "1/3", "2/3", 0.3274]], "relaxed_in": "r²SCAN", "starting_structure": "a calculated one from the Alexandria database"}, "ground_state": {"method": "r²SCAN", "program": "dft", "energy_above_hull_meV_per_atom": 56, "magnetic_order": "none"}, "notes_on_the_results": {"notes": ["The plasma frequency is 3.01 eV in the ab plane and 3.24 along c, with a root mean square of 3.09. On their own k-mesh, these sums have 0.52 states per eV and atom at the Fermi level.", "The resistivity times λ is 24.4 × 10⁻¹⁶ Ω m² in the ab plane and 21.5 along c, with a harmonic mean of 23.4."]}, "run_times": {"this_property": ["r²SCAN single point with band energies (12 atoms, 243 k-points, bands at 31 k-points): 30 s on 4 vCPUs (Intel Xeon).", "r²SCAN single point with band energies, 6 runs (12 atoms, 243 k-points): from 13 s (bands at 202 k-points) to 25 s (bands at 619 k-points) on 16 vCPUs (AMD EPYC), summing to 1.8 min.", "BoltzTraP2, band interpolation and Boltzmann transport, 4 runs (12 atoms): from 6 s (8 bands, 31 irreducible k-points) to 7 s (9 bands, 619 irreducible k-points) on 4 vCPUs (AMD EPYC), summing to 25 s.", "Together these used 33 vCPU-minutes."]}}